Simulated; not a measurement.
{"fragment": "CH2", "formula": "CH2", "covered_by": "CH3*, 6 in the cell, or 4.1 a nm²", "face": "θ-CuAl₂(001)", "about": "Part of a network of reactions for the thermal atomic layer deposition of CuAl2 on itself. The slab was cut from the crystal at rev-vdW-DF2's lattice (a = 6.044, c = 4.870 Å), and is 7.1 Å thick, with its lowest 55% of atoms held and Al outermost. In rev-vdW-DF2 it had the lowest surface energy of 29 endings of 9 low-index faces that aren't polar, each in its smallest cell, at chemical potentials midway between those of the film's equilibria with its two neighbouring solids. In rev-vdW-DF2's tests of this slab with Cl, CO and an adatom, a finer k-mesh than the energies' moved an energy of adsorption by up to 0.07 eV (5.8%), a wider cell (where the site was the same) by 0.02 eV (1.8%), and more held layers by 0.10 eV (8.0%), where the percentages are of those energies' mean size. The film is taken to be this form of the crystal, though it may grow in another, or be amorphous.", "method": "Plane-wave PAW DFT in our DFT code. rev-vdW-DF2 made the structures and vibrations, from starts that learned potentials proposed, and r²SCAN+rVV10, optB88-vdW and RPBE are single points on those structures. optB88-vdW is close kin to rev-vdW-DF2, so their agreement shows little. RPBE has no dispersion, so it binds large fragments too weakly, to the slab and to each other. A star marks what is adsorbed. Energies are electronic, with no zero-point energy unless they say so. PET-MAD ran with D3 dispersion. The slab is Al64Cu24, with its lowest 48 atoms held, in a cell of 1.46 nm² by 22.5 Å, with a dipole correction. Its k-mesh is 3×3 for structures and 3×3 for energies, which are extrapolated from a Gaussian smearing of 0.2 eV. Each energy had a search for lower electronic states. rev-vdW-DF2's also tested for a magnet, and the other methods have spin only where it found one. In a bond or a structure the slab's atoms are marked (s) and the layer's (l), and z is from the slab's highest atom under the layer alone. Atoms count as bonded within 1.22 times the sum of their covalent radii plus 0.1 Å, and hollows of different stacking aren't told apart. Wavenumbers are with the slab held still, so by the reduced mass the stretch of a bond to one of its atoms is too low, by up to about half where that atom is much the lighter. The layer is held still too, so the stretch of a heavy atom's bond to one of its light atoms can be several times too low. The layer's copies are spectators, and whatever the equation names is added to them. Every structure has that same count, which stay whole on the slab but are arranged anew, and its energy is taken against the layer alone, as its own search arranged it, which needn't be the lowest way. What is added can squeeze the spectators into the rest of a small cell, which can cost more than on a wide face at this coverage. Only a metal atom that is added, bare or in a complex, may bond to spectators, and not if one of its ligands is their like. Any other bond to one counts as another species, and so as another step. Whether such a layer would form, or last at a process's temperature, isn't tested here.", "the_layer_alone_in_rev-vdW-DF2": {"copies_by_their_bonds": {"C to 1 Al": 6}, "it_rebuilds_the_face": "It moves atoms of the slab by up to about 0.8 Å."}, "known_errors": ["Against 9 binding energies of H, O and small molecules on Ru, Rh and Ir, derived from measurements, the mean absolute error was 0.33 eV (29% of the mean size) in rev-vdW-DF2, 0.49 (43%) in r²SCAN+rVV10, 0.33 (29%) in optB88-vdW and 0.29 (25%) in RPBE. In rev-vdW-DF2, all of them were too strong. RPBE's error is mostly that of NH₃ and two alkanes, which it binds too weakly or not at all. In rev-vdW-DF2, 7 differences between them of over 0.2 eV (0.61 on average) were 25% off, and 100% had the right sign. So rev-vdW-DF2 missed our pass mark (0.2 eV and 25%, with differences under 50% off and 85% right in sign). Trends between faces are barely tested. No measured case had a halogen, a precursor or a large ligand, or was on Mo or a compound.", "That check is of clean faces. Among spectators only two values were checked, water's binding among O on Ru and CO's barrier to burning among O on Rh (with 0.44 of a layer, against the measured 0.5), and the mean absolute error was 0.18 eV (20% of the mean size) in rev-vdW-DF2, 0.33 (37%) in r²SCAN+rVV10, 0.18 (21%) in optB88-vdW and 0.27 (30%) in RPBE. These are too few for a pass.", "A lower arrangement may exist. A fragment that is no step's reactant has seldom had such a start.", "Of 161 random states and tops on covered faces, a search twice as long from another seed found one lower by over 0.1 eV for 29 (18%), by 1.12 eV at most, and only a higher one for 25. It found one for 1 of the 2 that had none.", "In 14 random cases with no spin in the narrower cells, VASP's r²SCAN+rVV10 gave the saddles' heights over their two ends within 0.008 eV of this program's on average (1.0% of their mean size), and 0.04 eV at worst."], "search": "The learned potential PET-MAD relaxed 56 starts, and then 32 changes to the lowest. Some were set aside, as a spectator broke up (2 starts). Another learned potential relaxed the lowest again. DFT relaxed 4 of the proposed structures.", "reaction": "CH4(g) → CH2* + H2(g)", "its_energy_eV": {"covered": {"rev-vdW-DF2": 0.16, "r²SCAN+rVV10": 0.08, "optB88-vdW": 0.09, "RPBE": 0.42, "range": "0.34 eV, 181% of their mean size (0.08 eV without RPBE)", "signs": "agree"}, "clean": {"rev-vdW-DF2": 0.26, "r²SCAN+rVV10": 0.16, "optB88-vdW": 0.2, "RPBE": 0.57}}, "rise_from_the_clean_face_eV": {"rev-vdW-DF2": -0.09, "r²SCAN+rVV10": -0.08, "optB88-vdW": -0.11, "RPBE": -0.15, "range": "0.07 eV, 65% of their mean size (0.03 eV without RPBE)", "signs": "agree"}, "in_rev-vdW-DF2": {"bonded": "C to 2 Al", "bonded_on_the_clean_face": "C to 2 Al", "bonds_to_the_slab_Å": {"C1–Al(s)": [1.98, 1.98]}, "own_bonds_Å": {"C1–H2": 1.1, "C1–H3": 1.1}, "bader_charge_e": -1.4, "bader_charges_e": {"C1": -1.41, "H2": 0.01, "H3": 0.01}, "work_function_eV": {"the_layer_alone": 4.43, "with_it": 4.44}, "wavenumbers_cm-1": "173 470 482 540 716 755 1303 2919 2984", "to_the_nearest_spectators_Å": ["H2–H(l) 3.36", "H3–H(l) 3.37", "H2–H(l) 3.50"], "structure_Å": "C1 0.00 0.00 0.93; H2 0.64 0.63 1.57; H3 -0.64 -0.63 1.57; Al(s) 1.06 -1.07 -0.36; Al(s) -1.06 1.07 -0.36; H(l) 1.45 3.81 2.30; H(l) -1.44 -3.82 2.30; H(l) 3.57 -1.10 2.37"}, "notes_on_the_results": {"doubts": ["CH2*, with the layer, moves an atom of the slab by about 0.82 Å, so it doesn't simply lie on the face as that was cut."]}, "run_times": ["a search for a fragment's layers with the learned potential PET-MAD (168 atoms): 4,429 s on 16 vCPUs (AMD EPYC).", "anneals by molecular dynamics, and relaxations with a learned potential, and not DFT (112 atoms): 101 s on one shared H100.", "relaxations with a learned potential, and not DFT, 2 runs (112 to 115 atoms): 1 s each on one shared H100.", "rev-vdW-DF2 relaxation of a slab in our DFT code, 9 runs (112 to 115 atoms): 94 to 255 s each on 16 vCPUs (AMD EPYC).", "rev-vdW-DF2 single point on a slab in our DFT code, with a search for lower electronic states, 3 runs (112 to 115 atoms): 40 to 538 s each on 16 vCPUs (AMD EPYC, Intel Xeon).", "a search for a fragment's poses with the learned potential PET-MAD (91 atoms): 94 s on 16 vCPUs (AMD EPYC).", "a search for a fragment's poses among spectators with the learned potential PET-MAD (115 atoms): 476 s on 16 vCPUs (Intel Xeon).", "r²SCAN+rVV10 single point on a slab in our DFT code, with a search for lower electronic states, 2 runs (112 to 115 atoms): 110 to 126 s each on 16 vCPUs (AMD EPYC).", "optB88-vdW single point on a slab in our DFT code, with a search for lower electronic states, 2 runs (112 to 115 atoms): 34 to 126 s each on 16 vCPUs (AMD EPYC, Intel Xeon).", "RPBE single point on a slab in our DFT code, with a search for lower electronic states, 2 runs (112 to 115 atoms): 30 to 39 s each on 16 vCPUs (AMD EPYC).", "rev-vdW-DF2 force constants of an adsorbate by finite differences in our DFT code (115 atoms): 1,320 s on 16 vCPUs (Intel Xeon)."]}